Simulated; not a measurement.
{"formula": "ZnBe2S3", "space_group": "Fdd2", "property": "spin–orbit splittings at the band edges", "method": {"name": "r²SCAN with spin–orbit coupling", "program": "dft", "known_error": "In our tests on 11 semiconductors with no atom heavier than tellurium, r²SCAN's split-off energies were typically 5% under the measured ones (in Carrier and Wei, arXiv:cond-mat/0403409), while its gaps are usually too narrow, and its spin splittings have had only one test against measurement (Sakano et al., arXiv:1205.3005)."}, "notes": ["The bands, and so the gap, were made self-consistent with spin–orbit coupling, with no atom moved.", "The remaining notes are on the crystal's structure and ground state.", "The gap in r²SCAN is typically 20 to 30% too narrow, by our tests."], "caution": "Some of these results are doubtful; see the notes after them.", "structure": {"cell": {"a": 7.147, "b": 21.422, "c": 10.031}, "sites": [["Zn", "16b", 0.0016, 0.1696, 0], ["Be", "8a", 0, 0, 0.0005], ["Be", "8a", 0, 0, 0.4999], ["Be", "16b", 0.0009, 0.1655, 0.4991], ["S", "16b", 0.0018, 0.2576, 0.1332], ["S", "16b", 0.0161, 0.4212, 0.6233], ["S", "16b", 0.0162, 0.0825, 0.6174]], "relaxed_in": "r²SCAN", "starting_structure": "a calculated one from the Alexandria database"}, "values": {"r²SCAN_gap_without_the_coupling_eV": 3.55, "r²SCAN_gap_with_the_coupling_eV": 3.53, "valence_top_at": "Γ", "conduction_bottom_at": "Γ", "valence_spin_splitting_meV": 0, "valence_spin_splitting_coefficient_α_eV_Å": "under 0.05", "conduction_spin_splitting_meV": 0, "conduction_spin_splitting_coefficient_α_eV_Å": "under 0.05"}, "ground_state": {"method": "r²SCAN", "program": "dft", "energy_above_hull_meV_per_atom": 19, "magnetic_order": "none"}, "notes_on_the_results": {"notes": ["Without the coupling, the valence edge at Γ has three levels within 57 meV. With it, the second pair of levels there lies 29 meV lower than the first, and the third 103 meV lower. The closest fit to one threefold level has a split-off energy of 77 meV. That doesn't count as a value, since without the coupling another level lies only 201 meV beyond them, and may be among those pairs.", "Without the coupling, the conduction edge isn't a threefold level that lies clear of the other bands, so it gets no split-off energy.", "Spins at the valence edge: the band's two branches lie within 1 meV of each other. Near Γ they have no splitting that is linear in k, or one with a coefficient under 0.05 eV Å.", "Spins at the conduction edge: the band's two branches lie within 1 meV of each other. Near Γ they have no splitting that is linear in k, or one with a coefficient under 0.05 eV Å."]}, "run_times": {"this_property": ["r²SCAN+SOC single point with band energies (24 atoms, 32 k-points, with a search for the band edges): 8.0 min on 16 vCPUs (Intel Xeon)."]}}